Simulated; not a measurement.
{"formula": "BeTe", "space_group": "F-43m", "property": "relaxed structure and ground state", "method": {"name": "LAK", "program": "VASP 6.6.1", "in_general": "The crystal is relaxed with density functional theory in VASP, a plane-wave PAW code, using LAK, a meta-GGA functional, with spin. DFT starts from a learned potential's guess (PET-MAD or PET-OMat) where that lies near the starting structure, and from the starting structure too where the guess goes far. A few collinear magnetic orders are tried wherever a moment survives, and the relaxation keeps the starting symmetry unless such an order lowers it. All this is at 0 K, for perfectly ordered crystals, without zero-point energy, spin–orbit coupling, a Hubbard U or long-range dispersion forces. VASP gives the energies, forces and stresses, and our own optimiser moves the atoms and the cell, with the stress corrected for the finite cutoff.", "caveats": ["Spin–orbit coupling, which is left out, may narrow this gap. In our tests on 257 tellurides, pooled over methods from PBE and r²SCAN to hybrids and G₀W₀, it took 0.2 eV off the gap in the median, and up to 0.6."]}, "structure": {"cell": {"a": 5.722}, "sites": [["Be", "4a", 0, 0, 0], ["Te", "4c", 0.25, 0.25, 0.25]], "relaxed_in": "LAK", "starting_structure": "a calculated one from the Materials Project", "before_relaxation": {"space_group": "F-43m", "cell": {"a": 5.663}, "sites": [["Be", "4a", 0, 0, 0], ["Te", "4c", 0.25, 0.25, 0.25]]}}, "values": {"volume_Å3_per_atom": 23.41, "density_g_per_cm3": 4.84, "formation_energy_eV_per_atom": -0.378, "band_gap_eV": 2.62, "least_direct_gap_eV": 4.08, "magnetic_order": "none"}, "notes_on_the_results": {"notes": ["Relaxed BeTe: space group F-43m, 2 atoms in the primitive cell, 23.41 Å³ per atom, 4.84 g/cm³", "Neighbours: Be has 4 Te at 2.48 Å [BeTe₄ tetrahedron]. Te has 4 Be at 2.48 Å.", "Formation energy: −0.378 eV per atom, from hcp Be (space group P6_3/mmc) and trigonal Te (space group P3_121).", "Magnetism: no moments survive from a start with parallel spins.", "Band gap (LAK): 2.62 eV, indirect, from Γ to X. The least direct gap is 4.08 eV, at Γ. Spin–orbit coupling, which is left out, may narrow this gap. In our tests on 257 tellurides, pooled over methods from PBE and r²SCAN to hybrids and G₀W₀, it took 0.2 eV off the gap in the median, and up to 0.6."]}, "run_times": {"this_calculation": ["VASP, LAK single point, 2 runs (2 atoms): 13 s (432 k-points) and 15 s (5×5×5 k-mesh, spin-polarised, light settings) on 4 vCPUs (AMD EPYC).", "The learned potential PET-OMat, finite-difference Hessian to precondition DFT's relaxation (2 atoms): 8 s on 4 vCPUs (AMD EPYC).", "VASP, LAK relaxation (2 atoms, 5×5×5 k-mesh, 3 steps): 30 s on 4 vCPUs (AMD EPYC).", "VASP, LAK single point with band energies (2 atoms, 6×6×6 k-mesh, bands at 56 k-points): 39 s on 4 vCPUs (AMD EPYC).", "Together these used 7.0 vCPU-minutes."]}}